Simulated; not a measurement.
{"formula": "LiTlMoO4", "space_group": "Cm", "property": "electric field gradients and quadrupole couplings", "method": {"name": "r²SCAN", "program": "dft", "known_error": "In our tests on 74 crystals, 83 quadrupole couplings of various elements lay typically 10% from the measured ones, and within 25% four times in five, though small ones can be far off."}, "notes": ["The gradients are for atoms at rest. Vzz is the tensor's principal value of largest size. A coupling is the size of eQVzz/h, for the isotope's tabulated quadrupole moment Q (Stone, IAEA, INDC(NDS)-0833, 2021). A site's number counts its element's sites in the structure's order.", "Spin–orbit coupling is left out, which can move the gradients at and beside Tl. In our tests it moved some heavy elements' by next to nothing, and Bi's in Bi₂Se₃ by over half.", "We haven't compared a gradient at Tl with measurement, so the known error doesn't cover it.", "The remaining notes are on the crystal's structure and ground state.", "In a wide-gap oxide of Ti, V, Nb, Ta, Mo or W, the gap in r²SCAN is typically 0 to 15% below the measured edge of absorption, by our tests.", "With spin–orbit coupling a gap in r²SCAN is usually too narrow, so it needn't be nearer the real one than the gap without."], "structure": {"cell": {"a": 9.497, "b": 5.845, "c": 5.339, "beta": 122.35}, "sites": [["Li", "2a", 0, 0, 0], ["Tl", "2a", 0.2541, 0, 0.7334], ["Mo", "2a", 0.7519, 0, 0.2561], ["O", "2a", 0.7868, 0, 0.9636], ["O", "2a", 0.9468, 0, 0.5992], ["O", "4b", 0.138, 0.2522, 0.2313]], "relaxed_in": "r²SCAN", "starting_structure": "a calculated one from the Open Quantum Materials Database"}, "values": {"sites": {"Li": {"Vzz_1e21_V_per_m2": -0.048, "asymmetry": 0.27, "Vzz_axis": "at 50° to its shortest bond (to O)", "isotope": "7Li", "quadrupole_coupling_size_MHz": 0.046, "highest_NQR_line_MHz": 0.023}, "Tl": {"Vzz_1e21_V_per_m2": -7.66, "asymmetry": 0.15}, "Mo": {"Vzz_1e21_V_per_m2": 1.46, "asymmetry": 0.67, "isotope": "95Mo", "quadrupole_coupling_size_MHz": 0.777, "highest_NQR_line_MHz": 0.217}, "O1": {"Vzz_1e21_V_per_m2": 1.31, "asymmetry": 0.61, "isotope": "17O", "quadrupole_coupling_size_MHz": 0.812, "highest_NQR_line_MHz": 0.229}, "O2": {"Vzz_1e21_V_per_m2": 2.23, "asymmetry": 0.01, "isotope": "17O", "quadrupole_coupling_size_MHz": 1.38, "highest_NQR_line_MHz": 0.414}, "O3": {"Vzz_1e21_V_per_m2": 1.71, "asymmetry": 0.68, "isotope": "17O", "quadrupole_coupling_size_MHz": 1.06, "highest_NQR_line_MHz": 0.294}}}, "ground_state": {"method": "r²SCAN", "program": "dft", "energy_above_hull_meV_per_atom": 1, "magnetic_order": "none"}, "notes_on_the_results": {"notes": ["The remaining notes are on the crystal's structure and ground state.", "The crystal's relaxation began in space group Cc with 14 atoms in the primitive cell, and ended within 0.03 Å of the higher symmetry of space group Cm."]}, "run_times": {"this_property": ["r²SCAN single point with electric field gradients (7 atoms, 336 k-points): 16 s on 4 vCPUs (Intel Xeon)."]}}